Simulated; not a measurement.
{"formula": "NiSe2", "space_group": "Pnnm", "property": "phonon spectrum", "method": {"name": "harmonic phonons by finite displacements in r²SCAN", "program": "The DFT code for the forces and phonopy 4.13 for the interpolation, with our own scripts for the force constants and sums", "known_error": "In our tests of r²SCAN on magnetic insulators, mostly with a U, the highest optical frequency at Γ, without any longitudinal shift, was typically 1% from the measured one and at worst 35% (17 crystals), and the entropy, which lacks the spins' part, up to 22% too low (4)."}, "notes": ["The force constants are from frozen waves at 8 distinct wavevectors, on a superlattice that is at least 9 Å across.", "In its magnetic state the force constants repeat in a cell 2 times the primitive one, in which modes are counted.", "The LO–TO splitting is from Born charges and ε∞ found by perturbation theory with PBEsol+U, on the crystal as relaxed in PBEsol+U, with a U of 6.2 eV on Ni, so the longitudinal modes and the highest frequency are less sure than the rest.", "The modes are counted in a larger cell than the crystal's primitive one, and each wave holds several of the crystal's own. So Γ, the zone's boundary and a wave that doubles the cell are here the larger cell's, and no frequency counts as the crystal's value at one of those.", "On a superlattice under 10 Å across the displacements may be off by 5% or more, since it has few of the long waves on which they rest.", "The sums over the modes are given whether or not the crystal survives to each temperature, and leave out anharmonicity, thermal expansion and the spins' part.", "An instability between the calculated wavevectors could be missed, as could a weak one to a uniform strain.", "The Debye temperature is that of a Debye spectrum with the same mean frequency, and can lie far from the usual one, which rests on the sound waves.", "The dispersion's lines are in the reciprocal axes of the conventional cell, and run from Γ up to the wave that doubles the cell in which modes are counted, so each point also has the modes that are folded onto it. A point with * is interpolated, which is least sure for the lowest branches, and can make a real mode imaginary. At ζ = 0 the longitudinal modes have their shift for that direction. On a superlattice under 10 Å across, a low mode with * can be off by half or more, as one was in our test of HfVGe. The moments make some equivalent directions unlike. Each line is only one of those, and its indices don't say which.", "Wavevectors q are in the reciprocal axes of the conventional cell.", "The remaining notes are on the crystal's structure and ground state.", "r²SCAN's large moments can open a gap in a chalcogenide or pnictide of Fe, Co or Ni that is really a metal, as FeSe is, though a real gap may also be over twice as wide.", "r²SCAN can choose the wrong magnetic order, or give one to a crystal that really has none."], "caution": "The crystal's structure or ground state is in some doubt; see the notes after the results.", "structure": {"cell": {"a": 4.946, "b": 6.053, "c": 3.74}, "sites": [["Ni", "2a", 0, 0, 0], ["Se", "4g", 0.1948, 0.3817, 0]], "relaxed_in": "r²SCAN", "starting_structure": "a calculated one from the Materials Project"}, "values": {"has_imaginary_modes": false, "highest_frequency_cm-1": 264, "dispersion_in_the_larger_cell_cm-1": {"(ζ, 0, 0)": {"ζ = 0": [0, 0, 0, 87, 101, 104, 115, 116, 123, 124, 124, 127, 133, 134, 143, 157, 166, 168, 169, 178, 178, 183, 183, 186, 189, 190, 195, 198, 198, 206, 209, 210, 234, 249, 252, 264], "ζ = 1/4*": [43, 50, 74, 81, 105, 106, 117, 120, 123, 124, 127, 128, 132, 135, 135, 136, 157, 169, 170, 174, 184, 186, 186, 190, 190, 193, 194, 199, 200, 204, 207, 211, 243, 250, 253, 261], "ζ = 1/2": [66, 66, 93, 93, 113, 113, 118, 118, 121, 121, 124, 124, 133, 133, 141, 141, 146, 146, 177, 177, 179, 179, 192, 192, 193, 193, 198, 198, 202, 202, 209, 209, 249, 249, 256, 256]}, "(0, ζ, 0)": {"ζ = 0": [0, 0, 0, 87, 101, 104, 115, 116, 123, 124, 124, 127, 133, 134, 143, 157, 166, 168, 169, 178, 179, 183, 183, 186, 189, 190, 194, 195, 199, 206, 210, 212, 234, 249, 252, 264], "ζ = 1/4*": [34, 41, 66, 81, 102, 102, 111, 112, 113, 122, 127, 133, 140, 145, 146, 155, 157, 159, 161, 165, 180, 181, 184, 187, 192, 192, 198, 198, 199, 204, 206, 210, 241, 250, 253, 262], "ζ = 1/2": [62, 62, 79, 79, 104, 104, 111, 111, 123, 123, 129, 129, 136, 136, 149, 149, 153, 153, 161, 161, 175, 175, 187, 187, 194, 194, 196, 196, 203, 203, 206, 206, 249, 249, 257, 257]}, "(0, 0, ζ)": {"ζ = 0": [0, 0, 0, 87, 101, 104, 115, 116, 123, 124, 124, 127, 133, 134, 143, 157, 166, 168, 169, 178, 178, 183, 183, 186, 189, 190, 194, 195, 201, 206, 210, 211, 234, 249, 252, 264], "ζ = 1/4*": [56, 56, 85, 87, 93, 97, 98, 117, 123, 128, 133, 138, 139, 141, 145, 151, 155, 159, 165, 168, 172, 179, 182, 182, 187, 188, 195, 196, 199, 205, 206, 211, 240, 250, 254, 261], "ζ = 1/2": [62, 62, 79, 79, 104, 104, 111, 111, 123, 123, 129, 129, 136, 136, 149, 149, 153, 153, 161, 161, 175, 175, 187, 187, 194, 194, 196, 196, 203, 203, 206, 206, 249, 249, 257, 257]}}, "density_of_states": {"bin_width_cm-1": 20, "percent_of_modes": [0, 0, 1, 4, 7, 11, 15, 11, 12, 18, 10, 0, 10, 1]}, "mean_frequency_cm-1": 160, "mean_frequency_by_element_cm-1": {"Ni": 162, "Se": 160}, "debye_temperature_of_the_mean_frequency_K": 308, "widest_gap_cm-1": 20, "branch_groups": [{"branches": 32, "range_cm-1": [0, 214], "kinetic_energy_percent": {"Se": 63, "Ni": 37}}, {"branches": 4, "range_cm-1": [234, 264], "kinetic_energy_percent": {"Se": 99}}], "zero_point_energy_meV_per_atom": 29.8, "vibrational_free_energy_meV_per_atom": {"50 K": 29, "100 K": 26, "200 K": 7, "298 K": -22, "600 K": -157, "1000 K": -394}, "vibrational_entropy_J_per_K_mol_atoms": {"50 K": 2.7, "100 K": 10.7, "200 K": 24.3, "298 K": 33.5, "600 K": 50.5, "1000 K": 63.1}, "isochoric_heat_capacity_J_per_K_mol_atoms": {"50 K": 6.8, "100 K": 16.3, "200 K": 22.2, "298 K": 23.6, "600 K": 24.6, "1000 K": 24.8}, "isochoric_specific_heat_at_298_K_J_per_g_K": 0.327, "mean_on_site_force_constant_N_per_m": {"Ni": 96, "Se": 133}, "rms_displacement_along_one_axis_at_298_K_Å": {"Ni": 0.086, "Se": 0.079}, "rms_displacement_along_one_axis_at_0_K_Å": {"Ni": 0.045, "Se": 0.039}, "rms_displacement_by_axis_at_298_K_Å": {"Ni": {"a": 0.085, "b": 0.084, "c": 0.088}, "Se": {"a": 0.075, "b": 0.075, "c": 0.086}}}, "measured": ["Measured on NiSe2 (Pa-3): Debye temperature 297 K (calorimetric, near 0 K, from T^3 law).", "Measured on NiSe2 (Pa-3): Debye temperature 297 K (calorimetric, low-temperature limit).", "Measured on NiSe2 (Pa-3): heat capacity 74.5 J/(mol K) (298.15 K).", "Measured on NiSe2 (Pa-3): heat capacity 18.04 cal/(mol K) (298 K).", "Measured on NiSe2 (Pa-3): heat capacity 74.5 J/(mol K) (298 K).", "Measured on NiSe2 (Pa-3): standard entropy 24.74 cal/(mol K) (298 K)."], "ground_state": {"method": "r²SCAN", "program": "dft", "energy_above_hull_meV_per_atom": 0, "magnetic_order": "antiferromagnetic"}, "notes_on_the_results": {"notes": ["At Γ the optical modes are at 87, 101, 104, 115, 116, 123, 123 (×2), 127, 133, 134, 143, 157, 166, 168, 169, 178, 178, 183, 183, 186, 189, 190, 194, 195, 198, 206, 209, 210, 234, 249, 252 and 264 cm⁻¹. That is without the field of a longitudinal wave, which raises no mode above the highest.", "On the zone's boundary, where a wave doubles the cell, the lowest mode at each point is 62 cm⁻¹ at q = (0, 1/2, 0), 66 cm⁻¹ at q = (0, 1/4, 1/4), 66 cm⁻¹ at q = (1/2, 0, 0), 73 cm⁻¹ at q = (1/2, 1/2, 0) and 97 cm⁻¹ at q = (1/2, 1/4, 1/4). The softest has 69% of its kinetic energy on Se and 31% on Ni, and moves the atoms mostly along c.", "The forces are those of its calculated antiferromagnetic order at 0 K.", "The remaining notes are on the crystal's structure and ground state.", "A non-collinear magnetic order, of which none was calculated, is likely to be lower.", "In its magnetic order, a distortion strains the crystal by up to 0.4% and shifts atoms by up to 0.03 Å, which is averaged out in the structure that is given."]}, "run_times": {"this_property": ["r²SCAN single point, 82 runs (spin-polarised): from 60 s (24 atoms, 144 k-points) to 11 min (48 atoms, 72 k-points) on 16 vCPUs, summing to 7.1 h.", "PBEsol+U single point (24 atoms, 24 k-points, spin-polarised): 21 s on 4 vCPUs (AMD EPYC).", "PBEsol+U single point, 2 runs (24 atoms, 96 k-points, spin-polarised): 18 to 23 s each on 16 vCPUs (AMD EPYC).", "PBEsol+U relaxation (24 atoms, 40 k-points, spin-polarised, 5 steps): 23 s on 16 vCPUs (AMD EPYC).", "PBEsol+U single point with band energies, 4 runs (24 atoms, 96 k-points, spin-polarised): from 24 s (bands at 15 k-points) to 57 s (bands at 110 k-points) on 16 vCPUs (AMD EPYC), summing to 2.5 min.", "PBEsol+U DFPT permittivity and Born charges with their ground state (24 atoms, 96 k-points, spin-polarised): 3.4 h on 32 vCPUs (Intel Xeon).", "phonopy, phonon spectrum and thermal properties from given force constants (12 atoms): 3 s on 4 vCPUs (AMD EPYC).", "phonopy, phonon density of states from given force constants (12 atoms): 2 s on 4 vCPUs (AMD EPYC).", "phonopy, phonon dispersion from given force constants (12 atoms): 2 s on 4 vCPUs (AMD EPYC).", "Together these used 223 vCPU-hours."]}}